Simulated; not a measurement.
{"formula": "SrCa2Se3", "space_group": "P-3m1", "property": "point defect", "of": {"defect": "Ca vacancy"}, "method": {"name": "HSE06 supercell at one k-point, with the atoms held where r²SCAN+rVV10 left them after a search in PBEsol, and corrected for its size", "program": "VASP 6.6.1, with our DFT code for the band gap and the permittivities, and pydefect 0.10.1 for the correction", "known_error": "This sort of defect wasn't checked systematically, but donors' levels deeper than 0.1 eV were 0.3 eV from measured ones on average, and anion vacancies' 0.5 eV; it binds localised holes less deeply than our study in r²SCAN, by up to 2 eV in the widest gaps."}, "notes": ["Charges from +4 to −2 were calculated, in a supercell of 54 atoms whose images lie 12.8 Å apart. There, at one mean-value k-point, away from Γ, VASP relaxed 38 defect structures with PBEsol, and then, with r²SCAN+rVV10, the best at each charge that the defect held. A relaxation stops, often at its first step in the second functional, once it is predicted to gain under 4 meV more in the first or 8 meV in the second, and that gain is counted. One that runs out of steps may have up to 50 meV left. The size correction (after Kumagai and Oba) uses a static permittivity of 10.6 to 10.7 by axis.", "At a charge of 0 or above, the vacancy's holes can bond the anions around it in many ways. So further starting structures brought those anions together, or moved one towards the empty site. The most promising new structures, if any, were also relaxed in r²SCAN+rVV10, and count where it finds them clearly lower. A still lower one isn't ruled out.", "The remaining notes are on the crystal's structure and ground state.", "The gap in r²SCAN+rVV10 is typically 20 to 30% too narrow, by our tests."], "caution": "Some of these results are doubtful; see the notes after them.", "structure": {"cell": {"a": 4.255, "c": 10.437}, "sites": [["Sr", "1a", 0, 0, 0], ["Ca", "2d", "1/3", "2/3", 0.3388], ["Se", "1b", 0, 0, 0.5], ["Se", "2d", "1/3", "2/3", 0.8217]], "relaxed_in": "r²SCAN+rVV10", "starting_structure": "a calculated one from the Open Quantum Materials Database"}, "values": {"host_band_gap_eV": 2.97, "stable_charges": null, "transition_levels": [{"charges": "+2/-2", "above_valence_band_eV": null, "below_conduction_band_eV": null}]}, "ground_state": {"method": "r²SCAN+rVV10", "program": "our DFT code", "energy_above_hull_meV_per_atom": 9, "magnetic_order": "none"}, "notes_on_the_results": {"notes": ["VASP then ran HSE06 on seven of the defect's structures and on the perfect cell, with the atoms held. Those are the states that were stable in r²SCAN or might become so, and the hybrid hasn't tested any other charge. The valence-band top is the perfect cell's highest level, moved by r²SCAN's step from its k-point to the true top, and the gap of 3.0 eV is HSE06's by our DFT code.", "As the Fermi level rises through the gap, the defect's charge seems to go from +2 to −2. (+2/−2) isn't settled: at a charge of −1, the study in r²SCAN, with self-interaction taken out, traps its hole, and the hybrid binds it less than that study does, and by under 0.6 eV if at all, on a structure from that study. Whatever that state's energy, the charges 0 and −2 cross 0.53 eV above the valence-band top and 2.44 eV below the conduction-band bottom. The charge of +2 may not be stable at all, since the state at a charge of −1 may lie lower.", "Counting from the valence-band top, the study from r²SCAN+rVV10's energies, in the same gap, has (+2/−1) unsettled at 0.36 eV; (−1/−2) at 0.87 eV. That study's energy at a charge of −1 isn't plain r²SCAN's, whose self-interaction tends to spread a carrier. The trapped hole's energy is taken from its orbital, as calculated in the same structure without that carrier. Not all of that study's levels are settled.", "At a charge of −2, its 6 nearest Se (at first 2.98 Å away) move about 0.15 Å outwards. At a charge of +2, one Se atom nearby moves 2.6 Å, into the empty site, and then has 4 Se at 2.70 to 2.81 Å.", "With self-interaction taken out, the study in r²SCAN traps a hole 0.87 eV from the valence-band top, at a charge of −1. Methods can differ by half an eV or more on such a carrier, even on one structure.", "These further numbers aren't settled. A state at a charge of −1 isn't counted, since a carrier is bound less than in r²SCAN with its self-interaction taken out. If it is counted, then by HSE06's own states, at +3, +2, +1, 0, −1 and −2, the metastable (−1/−2) lies 0.46 eV above the valence-band top, and (+2/−2) lies 0.56 eV above the valence-band top. At a charge of −1 another structure lies 0.01 eV lower, but there a carrier has a wide orbital, which in so small a cell gains too much by exchange with itself.", "At a charge of +2 it has in effect become Se on Ca's site beside a vacancy of Se. No barrier to that change was calculated, so a plain vacancy may persist, with other levels. Only the nearest neighbours are listed, so longer bonds may be left out.", "HSE06 often makes so wide a gap too narrow, by a few tenths of an eV or, in the widest, by over 2 eV, so levels may lie further from one edge or both than is given, and one just inside the true gap may be missed."]}, "run_times": {"this_property": ["Our DFT code, r²SCAN single point, 2 runs (6 atoms): 6 s (81 k-points) and 8 s (243 k-points) on 4 vCPUs (AMD EPYC).", "Our DFT code, r²SCAN single point with band energies, 2 runs (6 atoms, 81 k-points): 7 s (bands at 11 k-points) and 13 s (bands at 58 k-points) on 4 vCPUs (AMD EPYC).", "Our DFT code, HSE06 single point with band energies (6 atoms, 81 k-points, bands at 1 k-point): 24 s on 16 vCPUs (AMD EPYC).", "Our DFT code, r²SCAN single point with band energies (6 atoms, 144 k-points, bands at 4 k-points): 8 s on 4 vCPUs (Intel Xeon).", "Our DFT code, r²SCAN DFPT Γ-point phonons, permittivity and Born charges with their ground state (6 atoms, 81 k-points, further k-points of its own for the field's response): 14 s on 16 vCPUs (AMD EPYC).", "pydefect, finite-size charge corrections, 48 runs: 2 to 3 s each on 4 vCPUs, summing to 1.9 min.", "Its runs, timed or not, include those on the perfect crystal, and the semilocal search for the defect's structures."]}}